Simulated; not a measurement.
{"formula": "Na3GaP2", "space_group": "Ibam", "property": "electric field gradients and quadrupole couplings", "method": {"name": "r²SCAN", "program": "dft", "known_error": "In our tests on 74 crystals, 83 quadrupole couplings of various elements lay typically 10% from the measured ones, and within 25% four times in five, though small ones can be far off."}, "notes": ["The gradients are for atoms at rest. Vzz is the tensor's principal value of largest size. A coupling is the size of eQVzz/h, for the isotope's tabulated quadrupole moment Q (Stone, IAEA, INDC(NDS)-0833, 2021). A site's number counts its element's sites in the structure's order.", "The remaining notes are on the crystal's structure and ground state.", "The gap in r²SCAN is typically 20 to 30% too narrow, by our tests."], "caution": "Some of these results are doubtful; see the notes after them.", "structure": {"cell": {"a": 6.746, "b": 13.023, "c": 6.162}, "sites": [["Na", "4a", 0, 0, 0.25], ["Na", "8j", 0.1881, 0.3117, 0], ["Ga", "4b", 0.5, 0, 0.25], ["P", "8j", 0.1991, 0.601, 0]], "relaxed_in": "r²SCAN", "starting_structure": "a calculated one, made by putting other elements into a structure from the Materials Project or the Crystallography Open Database and relaxing it with the learned potential PET-OMat"}, "values": {"sites": {"Na1": {"Vzz_1e21_V_per_m2": 0.89, "asymmetry": 0.91, "isotope": "23Na", "quadrupole_coupling_size_MHz": 2.25, "highest_NQR_line_MHz": 1.27}, "Na2": {"Vzz_1e21_V_per_m2": -1.54, "asymmetry": 0.2, "isotope": "23Na", "quadrupole_coupling_size_MHz": 3.87, "highest_NQR_line_MHz": 1.95}, "Ga": {"Vzz_1e21_V_per_m2": 0.55, "asymmetry": 0.16, "Vzz_axis": "along c", "isotope": "69Ga", "quadrupole_coupling_size_MHz": 2.27, "highest_NQR_line_MHz": 1.14}, "P": {"Vzz_1e21_V_per_m2": -5.45, "asymmetry": 0.22}}}, "ground_state": {"method": "r²SCAN", "program": "dft", "energy_above_hull_meV_per_atom": 0, "magnetic_order": "none"}, "notes_on_the_results": {"notes": ["By Löwdin's projections, Ga's p orbital along the axis of Vzz holds 0.59 electrons, and the two across it 0.71 each on average. These counts move charge from anions to cations, so they compare only between sites with like neighbours, and to about 0.03 electron. In our tests an imbalance of under 0.2 electron followed the gradient poorly.", "Where the asymmetry is near 1, Vzz's sign and axis say little."]}, "run_times": {"this_property": ["r²SCAN single point with electric field gradients (12 atoms, 147 k-points): 18 s on 4 vCPUs (Intel Xeon).", "r²SCAN single point (12 atoms, 147 k-points): 26 s on 4 vCPUs (Intel Xeon).", "Together these used 2.9 vCPU-minutes."]}}